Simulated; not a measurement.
{"property": "capture of carriers at a defect's level", "host": "monoclinic ZrO₂", "formula": "ZrO2", "space_group": "P2_1/c", "defect": "Ag on a site of Zr", "symbol": "Ag_Zr", "level": "(+2/+1)", "method": "Every value is calculated by DFT, and not measured, in our plane-wave PAW DFT code. Each is under its method's name: the screened hybrid HSE06; DD-r²SCAN, which is r²SCAN with a share of 1/ε∞ = 0.206 of unscreened exact exchange; the middle-range hybrid HISS; or plain r²SCAN, whose gap is too narrow. The cell has 144 sites, on r²SCAN's lattice, with one mean-value k-point and smooth cutoffs centred on 510 eV (HSE06 and HISS) and 540 eV (DD-r²SCAN and r²SCAN). Each charge's start came from a search of many sites, shapes and spins in r²SCAN and HSE06. HSE06 relaxed those starts. To find two states that a downhill path joins, one charge's structure is then given the other charge and relaxed. Each method relaxed both states at those spins, and followed each along the line through the minima, with closed shells kept unpolarised. Lower electronic states were searched for at both minima's structures, and not at the other points. The points take a looser SCF tolerance than the default, which moved a test's energy by under 0.2 meV. Where the carrier leaves its orbital on the defect, the difference of the two curves is extended as a straight line. Levels have Kumagai and Oba's correction (Phys. Rev. B 89, 195205), and count from that method's own band edges. The ions beyond the cell are added, as a second vibration that a point charge displaces, to the relaxation energies, Huang–Rhys factors, light, barriers and cross-sections. Cross-sections follow Alkauskas, Yan and Van de Walle (Phys. Rev. B 90, 075202), on each method's anharmonic curves. All take HSE06's electron–phonon coupling with the bands within 26 meV of the edge, uncorrected for the cell's charge, and a point charge's Sommerfeld factor at HSE06's harmonic mean mass. That analysis is by our own code. There is no spin–orbit coupling, dispersion term, vibrational entropy or narrowing of the gap by vibrations.", "lab_check": {"result": "This kind missed most of the marks that were set before it was compared with measurements. Only its levels passed. The figures are HSE06's, mostly for Si, Ge and GaN, and no gate oxide or silicon nitride was checked.", "levels": "Passed in HSE06 and DD-r²SCAN, and missed in the other two. 55 of 57 were found, and missed by 0.13 eV on average (10% of the gap), and by up to 0.67. DD-r²SCAN's missed by 0.13, HISS's by 0.18 and r²SCAN's by 0.28. Differences within a host missed by 0.14 eV, which is 90% of their mean size, though those over 0.2 eV had the right sign in 93% of pairs. The only three in oxides (Ga₂O₃ and ZnO) were all about 0.4 eV too shallow (34 to 71% of their depth). HSE06's gaps of GaN and AlN are 8% too narrow, and the other hybrids' 5 to 16% too wide. Oxides' gaps may be further off.", "relaxation_energies": "Missed. 20 were too large by 0.17 eV on average (53% of the measured mean), as an offset and not a factor, and the other hybrids' were larger still. In GaN about 0.07 eV of that comes from how the measured ones are defined. Changes within a host were good to 28%, and those over 0.1 eV had the right sign in 96% of pairs. Ten phonon energies were 37% too low, largely as they leave out the ions beyond the cell.", "light": "Missed. All 16 energies were too low, by 0.45 eV on average (17%; DD-r²SCAN's missed by 12% and HISS's by 11%) and by up to 1.3 in ZnO, though changes over 0.2 eV within a host all had the right sign. Ten widths in GaN were within 11% on average, but their order was unreliable.", "cross_sections": "Missed badly. 30 of 44 got a value. The 16 that release under three times their relaxation energy were off by a median factor of 10, and by up to 10⁵. The other 14 were off by a median factor of about 6,000, and by up to 10¹⁰ or more, nearly all too low, as were all 7 at attractive centres.", "barriers": "Missed. The cross-sections' own had a value for only 11, which missed by 0.02 eV on average, or as much as their size. Of the 16 classical barriers on the curves, 8 were under 0.1 eV, and the rest were 0.12 to 2.3 eV. So a high barrier or a small cross-section here doesn't show that the real capture is slow."}, "known_error": "A random sample, of 69 levels of 25 defects, was repeated in HSE06 in a cell about twice as large, at one k-point. In gaps over 2 eV the levels moved by 0.3% of the gap on average, the relaxation energies by 1.5% of their mean and the barriers by 5% of theirs. In narrower gaps those were 1.3%, 7% and 27%, the last mostly in a few cases. Cross-sections typically moved under twofold, but at worst by over 10⁵ (in Ge). By the later, fuller set of those repeats, about one in nine distances between the minima, and one in seven Huang–Rhys factors, moved by 10% or more. Searching 26 crossings in all coordinates changed their barriers by about 20% of their mean, and lowered 5 by over 0.1 eV. In a small cell, VASP's HSE06 repeated 172 sums of the two relaxation energies to 0.3% of their mean in the wider gaps, and to 0.5% in the narrower. In one more it ended in another electronic state, and was 55% higher. A barrier that rests on an extended curve is rough. Searching 47 defects again, with three times the random moves, found a state that was over 0.1 eV lower at 5 of their 154 stable charges (3%), all in oxides.", "definitions": "Q is the mass-weighted distance along the straight line from the higher charge's minimum (x = 0) to the lower's (x = 1). A charge's relaxation energy is its energy at the other's structure above its own minimum. Its phonon energy is from the cell's curvature along Q about that minimum, and its Huang–Rhys factor counts the phonons in its relaxation. A barrier on the curves is the least classical energy at which the two states meet, with the carrier at its band's edge. Tunnelling or a crossing off the line can make a real activation energy far lower, and a repulsive centre's field adds to it. Marcus's is (released − λ)²/4λ, for the mean relaxation energy λ, where the two are within twofold. A capture is inverted if it releases more than the final charge's relaxation energy. Light's energies are vertical ones, between the level and that band's edge. They're given where they lie in the gap and both charges keep the carrier on the defect, and don't show that it glows. A width is at half height, for a Gaussian. It takes one vibration along the line for all those in the cell, and so is narrower than they would give wherever soft and stiff ones both take part. A cross-section is for direct capture by many phonons alone, into one final structure, and is the coefficient over √(3kT/m), with the density-of-states mass. It leaves out capture through excited or hydrogen-like states, other vibrations, Auger capture and light, so a real one can be far larger. The carrier is taken to be in its band, though many oxides trap holes by themselves. A host's atom between the sites, with an empty site beside it, has sometimes just swung aside by about 1 Å, with its bonds whole. A small v is a vacancy.", "notes_with_values_in_HSE06_unless_they_name_another_method": ["In this host HSE06 traps a hole with no defect, about 0.18 eV from its band's edge. So a defect binds one only by as much as its level is deeper than that.", "Some of these results are doubtful; see the notes after them."], "band_gap_eV": {"HSE06": 5.29, "DD-r²SCAN": 6.01, "HISS": 6.14, "r²SCAN": 4.15}, "level_above_valence_band_eV": {"HSE06": 0.35, "DD-r²SCAN": 0.76, "HISS": 0.85, "r²SCAN": -0.25}, "distance_between_the_minima_u½Å": {"HSE06": 2.36, "DD-r²SCAN": 2.43, "HISS": 2.53, "r²SCAN": 1.92}, "longest_move_of_an_atom_Å": {"HSE06": 0.13, "DD-r²SCAN": 0.13, "HISS": 0.14, "r²SCAN": 0.15}, "part_of_each_relaxation_energy_from_ions_beyond_the_cell_eV": 0.27, "states": [{"charge": 2, "net_spin_μB": 1, "structure_in_HSE06": "One Ag lies on a 7-fold site of Zr, with 6 O at 1.95 to 2.10 Å.", "relaxation_is_a_rough_one_from_an_extended_curve_in": "HSE06, DD-r²SCAN and r²SCAN", "relaxation_energy_eV": {"HSE06": 0.99, "DD-r²SCAN": 1.11, "HISS": 1.25, "r²SCAN": 0.67}, "phonon_energy_meV": {"HSE06": 34, "DD-r²SCAN": 35, "HISS": 36, "r²SCAN": 27}, "Huang_Rhys_factor": {"HSE06": 24.0, "DD-r²SCAN": 27.0, "HISS": 31.0, "r²SCAN": 18.0}}, {"charge": 1, "net_spin_μB": 0, "structure_in_HSE06": "One Ag lies 0.30 Å from a 7-fold site of Zr, with 6 O at 1.96 to 2.12 Å.", "relaxation_energy_eV": {"HSE06": 1.15, "DD-r²SCAN": 1.21, "HISS": 1.33, "r²SCAN": 0.84}, "phonon_energy_meV": {"HSE06": 38, "DD-r²SCAN": 38, "HISS": 39, "r²SCAN": 37}, "Huang_Rhys_factor": {"HSE06": 26.0, "DD-r²SCAN": 28.0, "HISS": 30.0, "r²SCAN": 19.0}}], "electron_capture": {"reaction": "Ag_Zr(+2) + e⁻ → Ag_Zr(+1)", "centre": "attractive", "energy_released_eV": {"HSE06": 4.94, "DD-r²SCAN": 5.25, "HISS": 5.29, "r²SCAN": 4.41}, "barrier_rests_on_an_extended_curve_in": "HSE06, DD-r²SCAN, HISS and r²SCAN", "barrier_on_the_curves_eV": {"HSE06": "over 2.5", "DD-r²SCAN": "over 2.5", "HISS": "over 2.5", "r²SCAN": "over 2.5"}, "Marcus's_barrier_eV": {"HSE06": "over 2.5", "DD-r²SCAN": "over 2.5", "HISS": "over 2.5", "r²SCAN": "over 2.5"}, "emitted_light_eV": {"HSE06": 3.79, "DD-r²SCAN": 4.04, "HISS": 3.96, "r²SCAN": 3.56}, "its_width_at_0_K_eV": {"HSE06": 0.55, "DD-r²SCAN": 0.56, "HISS": 0.58, "r²SCAN": 0.52}, "doubts_on_the_cross_section": "In HSE06 the capture releases over three times its relaxation energy, where one vibration gives far too little, and other routes usually take over. An attractive centre often captures much faster through its hydrogen-like states.", "direct_multiphonon_cross_section_at_300_K_cm²": {"HSE06": "under 1e-24", "DD-r²SCAN": "under 1e-24", "HISS": "under 1e-24", "r²SCAN": "under 1e-24"}, "in_HSE06": {"coupling_eV_per_u½Å": 0.0066, "coupling_taken_at": "Ag_Zr(+2)", "Sommerfeld_factor_at_300_K": 19.0}}, "hole_capture": {"reaction": "Ag_Zr(+1) + h⁺ → Ag_Zr(+2)", "centre": "repulsive", "energy_released_eV": {"HSE06": 0.35, "DD-r²SCAN": 0.76, "HISS": 0.85, "r²SCAN": -0.25}, "barrier_rests_on_an_extended_curve_in": "DD-r²SCAN and r²SCAN", "barrier_on_the_curves_eV": {"DD-r²SCAN": 0.03, "HISS": 0.04}, "Marcus's_barrier_eV": {"HSE06": 0.12, "DD-r²SCAN": 0.04, "HISS": 0.04, "r²SCAN": 0.34}, "absorbed_light_that_frees_the_carrier_eV": {"HSE06": 1.5, "DD-r²SCAN": 1.97, "HISS": 2.18, "r²SCAN": 0.59}, "direct_multiphonon_cross_section_at_300_K_cm²": {"HSE06": 7.4e-20, "DD-r²SCAN": 2e-18, "HISS": 1.7e-18, "r²SCAN": 4.7e-24}, "its_range_among_the_hybrids_in_decades": 1.4, "in_HSE06": {"coupling_eV_per_u½Å": 0.009, "coupling_taken_at": "Ag_Zr(+2)", "Sommerfeld_factor_at_300_K": 0.0033, "coefficient_at_300_K_cm³_per_s": 4.7e-13, "cross_section_cm²": {"150 K": 3e-21, "450 K": 3.8e-19}, "its_activation_energy_near_300_K_eV": 0.11}}, "agreement_between_methods": {"the_level_lies": {"in the gap's lower half": "HSE06, DD-r²SCAN and HISS", "outside the gap": "r²SCAN"}, "the_lower_barrier_on_the_curves_is": {"the hole's": "HSE06, DD-r²SCAN, HISS and r²SCAN"}, "the_electron's_capture_is": {"inverted": "HSE06, DD-r²SCAN, HISS and r²SCAN"}, "the_hole's_capture_is": {"not inverted": "HSE06, DD-r²SCAN, HISS and r²SCAN"}, "range_of_λ_among_the_hybrids_as_percent_of_its_mean": 19}, "atoms_in_HSE06": {"orbital_that_takes_the_carrier": "By Löwdin's projections at x = 0.5 and one k-point, which can make like atoms differ, it has 63% on O7 (mostly p), 7% on O8 (mostly p) and 6% on O6 (mostly p), and 3% on the half of the atoms that is furthest from the defect.", "bonds_and_near_distances_that_change_most_Å_from_+2_to_+1": ["O7–Zr2 2.207 → 2.053", "O6–Zr4 2.567 → 2.464", "O7–Zr1 2.242 → 2.142", "O7–Zr3 2.171 → 2.073", "Zr3–O10 2.099 → 2.177", "Zr1–O9 2.018 → 2.095"], "columns": "atom | place at x = 0, in Å from the defect's middle | move to x = 1, in Å | moments at x = 0 and 1, in μB | Bader charges likewise", "nearest_atoms": ["Ag1 | 0.00 0.00 0.00 | -0.02 0.01 0.00 | 0.00 0.00 | 1.59 1.58", "O1 | -0.71 -0.79 -1.64 | -0.01 -0.01 0.00 | -0.02 0.00 | -1.02 -1.02", "O2 | -1.70 0.96 -0.06 | -0.01 0.01 -0.01 | -0.01 0.00 | -1.05 -1.05", "O3 | -0.94 -1.50 0.97 | -0.07 0.02 -0.02 | 0.04 0.00 | -1.06 -1.06", "O4 | 1.08 1.43 -0.96 | 0.01 0.00 -0.01 | -0.01 0.00 | -1.16 -1.17", "O5 | 1.58 -1.18 -0.61 | -0.01 0.01 -0.04 | 0.04 0.00 | -1.16 -1.17", "O6 | 0.78 1.11 1.60 | -0.04 0.09 -0.01 | 0.08 0.00 | -1.16 -1.18", "O7 | 1.43 -1.32 2.10 | -0.07 -0.02 0.00 | 0.75 0.00 | -0.85 -1.33", "Zr1 | 2.36 -2.77 0.67 | -0.06 0.07 0.07 | 0.00 0.00 | 2.73 2.75", "Zr2 | -0.38 -2.27 2.93 | 0.08 0.04 -0.03 | 0.00 0.00 | 2.74 2.73", "Zr3 | 1.92 0.36 3.38 | -0.03 -0.10 -0.08 | 0.00 0.00 | 2.73 2.73", "Zr4 | -0.41 2.96 2.92 | 0.02 -0.02 -0.01 | 0.00 0.00 | 2.72 2.72", "O8 | 3.07 -3.38 2.58 | 0.07 -0.09 -0.01 | 0.06 0.00 | -1.30 -1.33", "O9 | 3.54 -4.24 -0.06 | -0.01 0.03 0.00 | 0.00 0.00 | -1.33 -1.34", "O10 | 2.66 1.03 5.23 | -0.01 -0.03 -0.02 | 0.00 0.00 | -1.33 -1.34"]}, "curves_in_HSE06": {"columns": "x | Q in u½Å | the cell's energy in eV above its own minimum, of Ag_Zr(+2) | of Ag_Zr(+1). Brackets mark a point that the curve leaves out, as one charge's electrons are changing their state there or before it, and a dash one that wasn't obtained.", "points": ["-1.85 | -4.36 | 2.596 | (5.638)", "-1.35 | -3.19 | 1.397 | (4.079)", "-0.88 | -2.09 | 0.599 | 2.793", "-0.43 | -1.02 | 0.142 | 1.719", "0.00 | 0.00 | 0.000 | 0.879", "0.25 | 0.59 | 0.048 | 0.505", "0.50 | 1.18 | 0.188 | 0.229", "0.75 | 1.77 | 0.410 | 0.058", "1.00 | 2.36 | (0.535) | 0.000", "1.39 | 3.28 | (0.668) | 0.149", "1.78 | 4.20 | (1.106) | 0.613", "2.16 | 5.10 | (1.880) | 1.415", "2.55 | 6.02 | (3.052) | 2.618"]}, "host_crystal": {"primitive_cell_Å": ["5.1534 0.0000 -0.0098", "0.0000 5.2249 0.0000", "-0.8617 0.0000 5.2606"], "supercell_matrix": [[-1, -2, -1], [1, -2, 1], [-2, 1, 1]], "nearest_image_Å": 12.5, "means_over_directions_in_r²SCAN": {"optical_permittivity": 4.86, "static_permittivity": 20.1, "mean_longitudinal_optical_phonon_meV": 87}, "masses_of_one_band_and_valley_in_HSE06": {"electron": {"density_of_states": 3.1, "harmonic_mean": 1.4}, "hole": {"density_of_states": 3.3, "harmonic_mean": 2.6}}}, "notes_on_the_results": {"notes_with_values_in_HSE06_unless_they_name_another_method": ["The search for starts, in HSE06 or r²SCAN, met a state well under its own lowest Ag_Zr(+2), at this charge or another, in which the host had rearranged further or another defect had formed. That state wasn't taken as a start.", "This Ag_Zr(+1) lies 1.31 eV above the lowest that was found at that charge, and so is metastable. The level between the two charges' lowest states is at -0.96 eV from the valence band's edge.", "The search for starts, in HSE06 or r²SCAN, met a state well under its own lowest Ag_Zr(+1), at this charge or another, in which the host had rearranged further or another defect had formed. That state wasn't taken as a start.", "In r²SCAN the level lies outside the gap, so one of the two charges would give up its carrier to a band.", "With no defect, this host traps two holes in HSE06 as an O–O bond, and this level is little deeper than that, if at all. "]}, "run_times": ["HSE06 relaxation and search for lower electronic states in our DFT code, 3 runs (144 atoms): 29 to 31 s each on one H100.", "HSE06 in our DFT code: both charges' relaxations, the points of both curves, and the searches for lower electronic states (144 atoms): 237 s on one H100.", "HSE06 relaxation of the perfect supercell, and band edges in the primitive cell, in our DFT code (144 atoms): 16 s on one H200.", "HSE06 electron–phonon couplings with the band edges in our DFT code (144 atoms): 97 s on one H100.", "DD-r²SCAN in our DFT code: both charges' relaxations, the points of both curves, and the searches for lower electronic states (144 atoms): 486 s on one H100.", "DD-r²SCAN relaxation of the perfect supercell, and band edges in the primitive cell, in our DFT code (144 atoms): 24 s on one H200.", "HISS in our DFT code: both charges' relaxations, the points of both curves, and the searches for lower electronic states (144 atoms): 318 s on one H100.", "HISS relaxation of the perfect supercell, and band edges in the primitive cell, in our DFT code (144 atoms): 33 s on one H200.", "r²SCAN in our DFT code: both charges' relaxations, the points of both curves, and the searches for lower electronic states (144 atoms): 1,049 s on 32 vCPUs (AMD EPYC 9755).", "r²SCAN relaxation of the perfect supercell, and band edges in the primitive cell, in our DFT code (144 atoms): 12 s on 32 vCPUs (AMD EPYC)."]}